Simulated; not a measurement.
{"material": "amorphous ZrO₂", "nominal_atomic_percent": {"O": 66.67, "Zr": 33.33}, "how_its_cells_were_made": "The learned potential PET-MAD-S 1.6 cooled 6 melts of about 99 atoms (starting temperature 3600 to 4200 K) at 80 to 92 K/ps, with its pressure corrected to DFT's, to 45% of their starting temperature, and then to 300 K in a few ps. VASP, in r²SCAN+rVV10 without spin, then relaxed each glass's atoms and volume at 0 K. Springs kept the hot anions from pairing. So fast a quench leaves more disorder than a real glass has, and the composition may really crystallise or unmix.", "cell": "Number 1 of 6. One cell's values scatter about the glass's.", "atoms_in_the_cell": {"O": 66, "Zr": 33}, "structure": {"method": "A learned potential's quench, last relaxed in r²SCAN+rVV10 by our DFT code.", "cubic_cell_side_angstrom": 10.653, "positions_angstrom": {"O": [[2.47, 10.2, 6.67], [2.82, 9.73, 1.65], [3.76, 7.09, 5.85], [7.4, 4.05, 8.59], [0.02, 7.17, 2.97], [5.21, 1.78, 5.5], [4.33, 5.93, 9.23], [10.5, 5.1, 7.69], [6.63, 2.98, 0.28], [5.0, 3.46, 7.9], [2.06, 4.02, 1.59], [5.11, 0.75, 8.01], [6.05, 7.26, 3.23], [7.98, 7.69, 1.68], [6.53, 10.31, 2.27], [3.63, 0.42, 10.36], [9.94, 7.8, 6.52], [6.93, 2.52, 2.77], [6.78, 6.0, 10.0], [8.55, 7.28, 4.36], [9.11, 9.67, 3.11], [4.65, 5.69, 1.66], [8.81, 3.43, 6.09], [0.49, 8.95, 0.87], [0.08, 10.49, 5.74], [5.37, 5.21, 5.99], [3.63, 8.21, 3.49], [4.76, 4.18, 3.82], [1.5, 8.25, 5.38], [7.61, 1.35, 7.57], [7.31, 5.08, 1.67], [10.55, 2.18, 7.92], [5.53, 9.66, 4.68], [2.53, 2.07, 6.8], [0.18, 5.34, 5.07], [6.28, 9.23, 7.44], [1.48, 1.6, 2.75], [9.54, 10.32, 7.97], [9.97, 8.08, 9.05], [4.13, 3.45, 0.29], [3.3, 0.1, 4.24], [1.64, 4.81, 9.57], [8.03, 4.87, 4.25], [9.09, 10.51, 0.4], [1.59, 7.34, 7.95], [1.33, 10.22, 9.06], [0.81, 1.13, 0.41], [9.24, 1.59, 2.37], [0.98, 9.65, 3.43], [2.31, 7.15, 0.57], [2.42, 5.87, 3.84], [4.35, 1.66, 2.12], [3.74, 9.19, 8.72], [4.98, 8.54, 0.4], [10.57, 2.23, 4.78], [2.54, 3.05, 4.56], [7.92, 1.22, 4.97], [6.57, 0.6, 10.17], [9.96, 4.2, 2.69], [7.63, 6.5, 7.27], [7.5, 8.63, 9.65], [9.59, 5.99, 0.11], [2.63, 4.68, 6.77], [2.27, 2.32, 9.36], [8.05, 9.42, 5.65], [8.94, 2.46, 10.29]], "Zr": [[0.31, 6.27, 9.2], [5.85, 5.36, 8.02], [5.65, 9.65, 9.38], [1.47, 3.49, 7.95], [8.1, 4.48, 10.49], [6.41, 0.36, 6.14], [0.68, 9.18, 7.39], [4.55, 6.19, 4.12], [7.27, 8.88, 3.71], [8.91, 5.99, 2.78], [7.57, 1.26, 1.24], [3.25, 5.29, 0.09], [3.57, 9.02, 5.43], [1.25, 4.08, 3.41], [9.19, 8.47, 0.24], [2.64, 2.05, 0.89], [1.81, 7.95, 2.5], [9.38, 1.33, 6.42], [8.18, 8.45, 7.59], [5.4, 3.61, 1.97], [1.72, 6.31, 6.04], [10.14, 8.68, 4.57], [4.23, 3.43, 5.82], [6.13, 6.97, 0.99], [0.03, 0.19, 2.07], [4.48, 10.36, 2.66], [6.38, 2.27, 8.9], [1.72, 1.16, 4.89], [8.97, 5.38, 6.04], [10.14, 1.01, 9.57], [3.1, 0.7, 8.33], [2.63, 9.14, 10.4], [8.63, 2.9, 3.93]]}}, "density": {"method": "The volume that VASP's r²SCAN+rVV10 gave after the learned potential's quench.", "known_error": "It was 4% from the measured density (root mean square) in 45 oxide glasses and dense films.", "g_per_cm3": 5.59}, "thermal_conductivity": {"method": "Calculated by the harmonic theory of Allen and Feldman, in r²SCAN+rVV10 without spin, by our plane-wave PAW DFT code. That relaxed the cell's atoms again at its volume, to 0.003 eV/Å, and found its force constants by perturbation theory, at 500 eV and Γ. They were interpolated to 4×4×4 wavevectors, with the long-ranged forces of the Born charges. A mode's diffusivity sums its couplings to the others by the heat flux, and we gave that sum's delta function a Gaussian's standard deviation of 1.2 meV, which is four spacings of the lower half of the modes. The modes have Bose–Einstein statistics, and the structure is frozen at every temperature. Anharmonicity, the long free paths of sound waves, any electrons' heat and a film's interfaces are left out.", "known_error": "It usually reads low, and it failed its check on films. For about 55 bulk oxide glasses at room temperature, it gave a median 0.8 of the measured value, and 0.65 to 1.1 for eight in ten. About a quarter of those were measured as diffusivities, which we multiplied by our own heat capacities. For 19 oxide and nitride films the median was 0.8 too, but that range was 0.5 to 1.6, and it predicted the changes between one laboratory's films no better than assuming none. In–Zn and In–Ga–Zn oxides read 0.45 to 0.75, and no oxide of Hf or Zr could be checked. Other temperatures are nearly unchecked, and the cold values can be much lower still, as Si₃N₄'s was at 100 K.", "at_300_k_w_per_m_k": 1.03, "along_x_y_and_z_at_300_k_w_per_m_k": [1.03, 1.03, 1.03], "by_temperature_w_per_m_k": {"100 K": 0.475, "150 K": 0.692, "200 K": 0.848, "250 K": 0.956, "300 K": 1.03, "400 K": 1.12, "500 K": 1.17, "600 K": 1.2}}, "dielectric_response": {"method": "Perturbation theory in r²SCAN+rVV10 by our DFT code, on a shifted 2×2×2 mesh, with the ions' part from the harmonic modes at Γ. One soft mode can dominate that part in a cell.", "known_error": "These weren't themselves checked against measurements. In 356 oxide cells both constants were a median 2% above those of a method in VASP, whose static constant erred by about 25% against measured oxides. That one was 1.6 to 1.8 times too high for five of nine films with much La or Zr, and only 0.4 to 0.6 of the four highest measured constants, those of Nb₂O₅, SrTa₂O₆, LaLuO₃ and a bismuth borate.", "electronic_dielectric_constant": 4.82, "static_dielectric_constant": 24.7, "mean_born_charges_e": {"O": -2.58, "Zr": 5.17}}, "run_times": ["r²SCAN+rVV10 relaxation, perturbation theory with a field and Allen–Feldman sums in our DFT code (99 atoms): 548 s on 16 vCPUs (AMD EPYC)."]}